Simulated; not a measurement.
{"film": "amorphous In–Ga oxide (In:Ga = 1:5)", "defect": "two H in an oxygen vacancy", "method": "Plane-wave PAW DFT in VASP 6.6.1, with the potentials In_d, Ga_d_GW, Zn, O and H, at 450 eV, in a periodic amorphous cell of about 72 metal atoms, made self-consistent at the one k-point (¼, ¼, ¼). Each run begins with a rough one in PBEsol, which in a charged cell gives a BRMIX warning, as it starts from neutral atoms. Every run is a single point at a structure that r²SCAN relaxed in our DFT code, in a cell that a learned potential had quenched. A defect's structure is a minimum from a search about one site. It needn't be the lowest there, nor its charge the stable one. The cell has one defect for about 100 O, and a uniform background cancels any charge. Its O are matched to the perfect film's by the least movement, which also names any vacant site, and a distance from the defect is from the nearest of that site and its H. r²SCAN and LAK are meta-GGAs, and HSE06 is a screened hybrid. A shift is a core electron's binding energy, as XPS sees it, less its element's mean in the perfect cell. An initial-state shift has no hole, and is that of the depth of r²SCAN's 1s level, for the metals too. A shift with the hole comes from the cost in total energy of taking an electron from one atom's O 1s, In 3d, Ga 2p or Zn 2p shell and out of the cell, while the valence electrons relax, without spin, and the atoms and the other core electrons are held. That cost less the 1s level's depth is set against its mean over eight O, or two atoms of that metal, drawn at random from the perfect cell, and the difference is added to the initial-state shift. A defect's cell is aligned with the perfect one on the levels of the half of the atoms that lie furthest from the defect. The atoms described are any hydroxyl's O, the nearest metal to any H on metal and, where electrons are trapped, the nearby metal or pair of metals whose spheres gain most s electrons in r²SCAN. Beside an H, those must also match the metals that hold the electrons in our DFT code. If that leaves no O or no metal, the most changed one is added, which is that within 4 Å whose 1s level the defect moves most, up or down. In, Ga and Zn count as bonded to O within 2.65, 2.35 and 2.5 Å, and to H within 2.45, 2.2 and 2.25, and H to O within 1.3.", "film's_making": "The film is modelled by 8 cubic, periodic and stoichiometric cells of 180 atoms, with no surface and no hydrogen of their own. A learned potential cooled each from a melt, at 10 K/ps from 1,900 to 700 K, at no pressure. r²SCAN relaxed the cells to zero pressure, though a cube keeps a shear stress of about 1 GPa, and aged them: it put a vacancy (neutral, and +2) or a proton at each O, or a hydride beside each metal atom, relaxed, undid that and relaxed again, and kept any form that was over 0.04 eV lower with no O–O or metal–metal bond. A wider search can still find lower ones. A sputtered or ALD film isn't made so, and its structure may differ.", "known_errors": "An initial-state shift can have the wrong sign beside a defect: in our first 450 or so defects, r²SCAN's hole added 0.4 to 1.0 eV at a hydroxyl, and took 0.3 to 1.0 eV from a metal with trapped electrons, 0.2 ± 0.1 from a hydride's metal and 0.1 ± 0.2 from an O beside a vacancy. Beside a charged defect that was alone, with no free carriers, the shifts would be roughly 0.2 eV higher for each positive charge and lower for each negative one, which can be 100% of them, and that isn't added. The few drawn atoms leave the zero of the shifts with a hole unsure by about 0.04 eV, or 8% of a shift of 0.5 eV. In five defects' cells, a cutoff of 600 eV or four k-points moved r²SCAN's shifts by at most 0.01 eV, or 2% of their mean size. Between gases, such shifts were within about 5% of those of PySCF with all electrons, though each metal had only two or three gases. No larger cell was tried, and no second code has repeated a film.", "lab_check": "Against hydroxyls' measured O 1s shifts in eight crystalline hydroxides and oxyhydroxides, r²SCAN's were 14% (0.16 eV) off on average, mostly too small, which passes our bar of 25%. LAK's and HSE06's were 12% off. In amorphous InGaZnO₄, ZnGa₂O₄ and ZnAl₂O₄, seven separations of O 1s from a metal's line, less the same in that metal's own oxide, were 92% (0.23 eV) off in r²SCAN, which misses that bar, though the sources themselves scatter by 0.1 to 0.3 eV. The shifts of metal–metal bonds in GaSe and InSe had the right sign and were 33% too small, but are too few for a test. No shift at a vacancy or a hydride was checked.", "series": "XPS shifts: pairs of H in oxygen vacancies in amorphous In–Ga oxide (In:Ga = 1:5)", "cell": {"name": "cell 3, site 95", "atoms_with_no_defect": "In12 Ga60 O108", "side_Å": 13.06, "film's_density_g/cm³": 5.5}, "charge": "0", "hydrogen_is": "two H on metals", "metals_about_the_vacant_site_in_the_perfect_film": "Ga3", "atoms_within_4_Å_of_the_defect_or_described_below,_by_their_numbers_in_this_cell,_xyz_in_Å": "the vacant site: -3.48 -2.10 0.41; H 179: 0.00 0.00 0.00; H 180: -0.14 -4.20 0.56; Ga 22: -1.27 -3.77 -0.51; Ga 30: 0.40 -1.36 0.88; Ga 39: -1.68 -0.24 -0.67; O 127: -4.58 -0.39 0.71; O 146: -5.06 -3.09 -0.50; Ga 55: -4.57 -1.50 2.15; Ga 31: -4.91 -1.24 -0.94; O 86: -1.32 -1.94 0.00; Ga 68: -1.61 -3.44 2.21; O 99: -2.55 -4.36 0.88; O 114: 1.89 -0.33 1.54; O 79: -2.12 1.02 0.73; O 126: -3.23 -2.70 2.81; O 120: 0.84 2.26 0.68; O 128: -3.37 -0.64 -1.71; O 141: 1.74 -5.83 1.26; O 172: -0.03 -3.65 -2.03; O 139: 0.89 -0.78 -2.41; O 147: -1.35 0.80 -2.20; O 173: 1.82 -2.34 -0.06; Ga 43: 1.39 -6.34 -0.48; O 104: -0.25 -2.10 2.47; O 103: -0.40 6.48 -0.98; Ga 20: -0.98 2.41 1.38; O 98: -0.66 -4.41 3.46; Ga 47: 1.56 1.38 2.14; In 9: 0.42 -6.08 2.90; O 124: -2.48 -3.97 -1.92; Ga 49: -4.24 -4.25 -1.77; O 143: -6.23 -2.37 1.96; O 158: 2.54 -5.03 -1.07; O 161: -0.11 1.58 2.89; O 106: -1.07 5.97 1.87; Ga 41: 1.41 -2.55 -1.85; Ga 58: 2.33 0.44 -2.43; Ga 61: -6.50 -3.66 0.64; In 0: 3.24 -4.27 0.96; Ga 23: 3.26 -0.93 0.44; Ga 12: -3.92 1.39 0.47; Ga 54: 0.98 3.34 -0.79; O 76: 2.25 2.19 -1.77; O 133: 2.14 -3.89 3.33; Ga 66: 0.67 -2.97 3.89; Ga 67: -1.47 5.43 0.19; Ga 16: -0.22 -0.09 -3.78; O 167: -0.99 3.66 -0.16; O 115: -4.49 -0.80 3.84; In 5: -3.94 -5.79 1.37; O 164: 3.60 -0.42 -1.34; O 111: 6.47 -1.00 -1.65", "about_this_form": ["The film doesn't go back once this defect is undone, so its changes include a lasting rearrangement."], "atoms": [{"line": "O 1s of atom 114", "is": "the most changed O within 4 Å", "neighbours_(and_how_many_O_each_metal_has)": "Ga at 1.84 Å (4 O), Ga at 1.86 Å (5 O), Ga at 1.93 Å (4 O)", "from_the_defect_Å": 2.46, "in_the_perfect_film": "Ga at 1.83 Å (4 O), Ga at 1.85 Å (4 O), Ga at 1.95 Å (5 O)", "moved_from_there_Å": 0.31, "initial-state_shift_in_r²SCAN_eV": -0.35, "of_which_the_change_from_the_perfect_film_eV": -1.07, "shift_with_the_hole_eV": {"r²SCAN": -0.29, "LAK": -0.3, "HSE06": -0.29}}, {"line": "Ga 2p of atom 30", "is": "the nearest metal to an H on metal", "neighbours": "O at 1.87, 1.93, 1.97 and 2.02 Å; H at 1.67 Å; nearest metal Ga at 2.82 Å", "from_the_defect_Å": 1.67, "in_the_perfect_film": "O at 1.82, 1.84, 1.85 and 1.87 Å; nearest metal Ga at 2.88 Å", "moved_from_there_Å": 0.35, "initial-state_shift_in_r²SCAN_eV": -0.15, "of_which_the_change_from_the_perfect_film_eV": -0.63, "shift_with_the_hole_eV": {"r²SCAN": -0.26, "LAK": -0.27, "HSE06": -0.28}}, {"line": "Ga 2p of atom 22", "is": "the nearest metal to an H on metal", "neighbours": "O at 1.87, 1.90, 1.96 and 1.98 Å; H at 1.61 Å; nearest metal Ga at 2.75 Å", "from_the_defect_Å": 1.61, "in_the_perfect_film": "O at 1.85, 1.85, 1.92, 2.02 and 2.04 Å; nearest metal Ga at 3.03 Å", "moved_from_there_Å": 1.0, "initial-state_shift_in_r²SCAN_eV": -0.58, "of_which_the_change_from_the_perfect_film_eV": -0.68, "shift_with_the_hole_eV": {"r²SCAN": -0.65, "LAK": -0.67, "HSE06": -0.7}}], "other_atoms_within_4_Å": {"columns": "the atom (and its neighbours), its distance from the defect in Å, its initial-state shift in r²SCAN, and the change in that from the perfect film, in eV", "rows": ["Ga 39 (4 O and 1 H, was 4 O) 1.82 0.09 -0.29", "O 127 (Ga3) 2.05 0.95 0.64", "O 146 (Ga3) 2.07 0.87 0.51", "Ga 55 (4 O) 2.14 0.86 0.31", "Ga 31 (4 O, was 5 O) 2.14 0.46 0.04", "O 86 (Ga3) 2.21 -0.32 -1.03", "Ga 68 (4 O) 2.33 0.04 0.07", "O 99 (InGa2) 2.43 -0.33 -0.51", "O 79 (Ga3) 2.46 0.17 -0.15", "O 126 (Ga3, was InGa2) 2.49 0.62 0.37", "O 120 (Ga3) 2.50 -0.23 -0.28", "O 128 (Ga3) 2.58 0.04 -0.55", "O 141 (In2Ga) 2.59 -0.45 -0.31", "O 172 (Ga3) 2.64 -0.16 -0.04", "O 139 (Ga3) 2.68 0.20 0.26", "O 147 (InGa3, was InGa2) 2.70 -0.02 -0.18", "O 173 (InGa3) 2.77 0.21 -0.20", "Ga 43 (4 O) 2.82 0.08 0.73", "O 104 (Ga3) 2.84 -0.05 -0.60", "O 103 (Ga3) 2.84 0.63 0.35", "Ga 20 (5 O) 2.95 -0.09 -0.12", "O 98 (InGa2) 2.96 -0.48 0.05", "Ga 47 (4 O) 2.99 -0.26 -0.34", "In 9 (5 O, was 6 O) 3.06 -0.24 -0.14", "O 124 (Ga3) 3.15 -0.16 -0.27", "Ga 49 (4 O) 3.15 0.09 0.06", "O 143 (Ga3) 3.17 0.99 0.05", "O 158 (In2Ga, was InGa2) 3.24 -0.10 0.28", "O 161 (InGa2) 3.30 0.03 -0.21", "O 106 (InGa2) 3.31 -0.34 -0.38", "Ga 41 (4 O, was 5 O) 3.31 -0.18 0.10", "Ga 58 (4 O) 3.40 0.11 0.14", "Ga 61 (4 O) 3.41 0.56 0.32", "In 0 (7 O, was 6 O) 3.41 0.53 0.09", "Ga 23 (5 O) 3.42 -0.29 -0.42", "Ga 12 (4 O) 3.52 0.22 0.34", "Ga 54 (5 O, was 4 O) 3.57 0.37 0.37", "O 76 (Ga3) 3.61 0.32 -0.20", "O 133 (InGa2) 3.61 -0.51 -0.23", "Ga 66 (5 O) 3.65 -0.27 -0.09", "Ga 67 (4 O) 3.69 -0.11 0.30", "Ga 16 (5 O, was 4 O) 3.79 -0.11 -0.09", "O 167 (InGa3, was InGa2) 3.79 0.37 0.77", "O 115 (Ga3) 3.80 0.24 -0.38", "In 5 (4 O, was 5 O) 3.84 0.17 -0.34", "O 164 (Ga3) 3.86 -0.17 -0.20", "O 111 (InGa2) 3.89 0.43 0.51"]}, "initial-state_shifts_in_r²SCAN_of_the_cell's_107_O": {"mean_change_from_the_perfect_film_of_the_28_within_4_Å_eV": -0.11, "greatest_eV": {"here": 0.99, "at_the_same_sites_in_the_perfect_film": 0.94}, "number_over_+0.8_eV": {"here": 4, "at_the_same_sites_in_the_perfect_film": 2}}, "mean_seconds_for_one_hole_on_16_vCPUs,_with_the_last_two_starting_from_r²SCAN's_orbitals": {"the start in PBEsol": 245, "r²SCAN": 336, "LAK": 407, "HSE06": 2750}, "run_times": ["r²SCAN ground state, with core levels and field gradients, in VASP, 2 runs (180 to 181 atoms): 595 to 642 s each on 16 vCPUs (AMD EPYC, Intel Xeon).", "single points with a core hole in r²SCAN, then LAK, then HSE06, in VASP, 3 runs (181 atoms): 2,889 to 4,261 s each on 16 vCPUs (AMD EPYC, Intel Xeon).", "LAK ground state, with core levels and field gradients, in VASP (181 atoms): 804 s on 16 vCPUs (AMD EPYC).", "HSE06 ground state, with core levels and field gradients, in VASP (181 atoms): 2,397 s on 16 vCPUs (Intel Xeon)."]}